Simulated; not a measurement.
{"material": "amorphous Si₆₃Sr₂₁K₁₆ oxide", "nominal_atomic_percent": {"K": 6.27, "O": 60.78, "Si": 24.71, "Sr": 8.24}, "how_its_cells_were_made": "The learned potential PET-MAD-S 1.6 cooled 6 melts of about 98 atoms (starting temperature 3800 to 4300 K) at 84 to 95 K/ps, with its pressure corrected to DFT's, to 45% of their starting temperature, and then to 300 K in a few ps. VASP, in r²SCAN+rVV10 without spin, then relaxed each glass's atoms and volume at 0 K. Springs kept the hot anions from pairing. So fast a quench leaves more disorder than a real glass has, and the composition may really crystallise or unmix.", "cell": "Number 1 of 6. One cell's values scatter about the glass's.", "atoms_in_the_cell": {"K": 6, "O": 61, "Si": 25, "Sr": 8}, "structure": {"method": "A learned potential's quench, last relaxed in r²SCAN+rVV10 by our DFT code.", "cubic_cell_side_angstrom": 11.48, "positions_angstrom": {"K": [[10.54, 5.74, 3.19], [6.92, 7.78, 1.02], [11.06, 0.24, 5.93], [8.89, 10.32, 3.1], [1.91, 9.88, 8.29], [1.08, 6.66, 10.27]], "O": [[8.43, 2.71, 9.23], [8.33, 11.11, 5.64], [2.11, 7.79, 2.89], [11.05, 8.8, 10.25], [7.17, 10.82, 1.01], [6.11, 6.48, 8.37], [8.1, 5.2, 9.43], [9.51, 9.91, 0.66], [3.18, 8.99, 5.53], [11.44, 8.45, 1.44], [4.23, 11.17, 7.48], [0.97, 4.93, 7.09], [4.84, 9.6, 0.79], [5.04, 8.33, 9.96], [6.74, 9.22, 4.72], [10.41, 1.03, 8.56], [3.62, 1.26, 5.3], [1.28, 1.8, 4.19], [7.59, 5.13, 2.2], [11.26, 9.11, 6.8], [3.7, 7.63, 7.81], [10.9, 6.64, 5.67], [1.32, 10.33, 2.75], [5.25, 0.37, 10.93], [7.36, 6.7, 4.26], [8.26, 4.28, 4.55], [1.54, 1.34, 1.6], [8.44, 2.22, 6.1], [7.76, 0.58, 8.06], [7.33, 4.52, 7.01], [10.56, 6.3, 8.32], [2.81, 6.32, 5.69], [0.41, 3.62, 2.4], [7.42, 9.25, 7.36], [10.49, 3.86, 10.39], [5.17, 7.75, 3.18], [5.25, 7.27, 5.78], [10.67, 0.54, 2.43], [0.42, 10.85, 0.35], [3.15, 2.93, 9.58], [3.44, 4.69, 0.68], [8.25, 3.84, 0.15], [5.67, 3.98, 9.04], [6.1, 0.93, 5.93], [4.93, 0.29, 2.18], [3.54, 4.69, 7.63], [11.27, 8.61, 4.03], [6.0, 5.34, 0.1], [2.58, 3.74, 5.37], [3.98, 5.98, 9.88], [5.62, 4.65, 3.95], [2.57, 8.89, 10.81], [4.24, 7.17, 0.66], [9.14, 8.62, 5.38], [7.78, 9.48, 10.23], [3.11, 3.06, 2.76], [4.62, 2.36, 7.4], [8.72, 0.49, 10.6], [6.08, 2.99, 1.43], [9.99, 4.32, 6.56], [1.5, 1.76, 6.84]], "Si": [[2.48, 4.93, 6.45], [10.75, 8.29, 5.56], [2.21, 2.13, 5.49], [6.89, 4.25, 0.97], [8.28, 10.54, 11.29], [10.93, 5.62, 6.97], [7.1, 5.17, 3.78], [5.53, 11.12, 0.84], [8.92, 3.97, 10.12], [4.39, 5.7, 11.44], [4.72, 7.09, 8.94], [0.86, 8.72, 2.79], [7.63, 0.86, 6.46], [1.59, 2.59, 2.76], [4.56, 0.95, 6.63], [4.19, 3.46, 8.51], [4.01, 8.57, 11.3], [7.87, 9.5, 5.88], [11.04, 9.46, 0.18], [8.5, 3.86, 6.11], [0.58, 0.03, 1.84], [3.71, 7.66, 6.15], [8.94, 1.17, 9.1], [6.08, 7.72, 4.47], [6.79, 5.0, 8.47]], "Sr": [[3.78, 9.76, 3.34], [10.24, 2.5, 1.09], [5.23, 2.27, 3.6], [0.68, 2.75, 8.8], [3.88, 2.28, 0.38], [9.4, 8.38, 8.63], [5.92, 10.44, 8.96], [3.48, 5.72, 3.02]]}}, "density": {"method": "The volume that VASP's r²SCAN+rVV10 gave after the learned potential's quench.", "known_error": "It was 4% from the measured density (root mean square) in 45 oxide glasses and dense films.", "g_per_cm3": 2.87}, "thermal_conductivity": {"method": "Calculated by the harmonic theory of Allen and Feldman, in r²SCAN+rVV10 without spin, by our plane-wave PAW DFT code. That relaxed the cell's atoms again at its volume, to 0.003 eV/Å, and found its force constants by perturbation theory, at 500 eV and Γ. They were interpolated to 4×4×4 wavevectors, with the long-ranged forces of the Born charges. A mode's diffusivity sums its couplings to the others by the heat flux, and we gave that sum's delta function a Gaussian's standard deviation of 1.3 meV, which is four spacings of the lower half of the modes. The modes have Bose–Einstein statistics, and the structure is frozen at every temperature. Anharmonicity, the long free paths of sound waves, any electrons' heat and a film's interfaces are left out.", "known_error": "It usually reads low, and it failed its check on films. For about 55 bulk oxide glasses at room temperature, it gave a median 0.8 of the measured value, and 0.65 to 1.1 for eight in ten. About a quarter of those were measured as diffusivities, which we multiplied by our own heat capacities. For 19 oxide and nitride films the median was 0.8 too, but that range was 0.5 to 1.6, and it predicted the changes between one laboratory's films no better than assuming none. In–Zn and In–Ga–Zn oxides read 0.45 to 0.75, and no oxide of Hf or Zr could be checked. Other temperatures are nearly unchecked, and the cold values can be much lower still, as Si₃N₄'s was at 100 K.", "at_300_k_w_per_m_k": 0.646, "along_x_y_and_z_at_300_k_w_per_m_k": [0.642, 0.664, 0.631], "by_temperature_w_per_m_k": {"100 K": 0.365, "150 K": 0.474, "200 K": 0.549, "250 K": 0.604, "300 K": 0.646, "400 K": 0.705, "500 K": 0.743, "600 K": 0.768}}, "dielectric_response": {"method": "Perturbation theory in r²SCAN+rVV10 by our DFT code, on a shifted 2×2×2 mesh, with the ions' part from the harmonic modes at Γ. One soft mode can dominate that part in a cell.", "known_error": "These weren't themselves checked against measurements. In 356 oxide cells both constants were a median 2% above those of a method in VASP, whose static constant erred by about 25% against measured oxides. That one was 1.6 to 1.8 times too high for five of nine films with much La or Zr, and only 0.4 to 0.6 of the four highest measured constants, those of Nb₂O₅, SrTa₂O₆, LaLuO₃ and a bismuth borate.", "electronic_dielectric_constant": 2.41, "static_dielectric_constant": 6.63, "mean_born_charges_e": {"K": 1.2, "O": -1.69, "Si": 3.06, "Sr": 2.39}}, "run_times": ["r²SCAN+rVV10 relaxation, perturbation theory with a field and Allen–Feldman sums in our DFT code (100 atoms): 526 s on 16 vCPUs (AMD EPYC)."]}